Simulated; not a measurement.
{"property": "XPS core-level shifts at a defect", "host": "zinc-blende InP", "formula": "InP", "space_group": "F-43m", "defect": "Si on a site of In next to a vacancy of In", "symbol": "Si_In–v_In(-2)", "charge": -2, "series": ["Core-level shifts of Si in zinc-blende InP", "Core-level shifts of the host's atoms around a guest on a site of In next to a vacancy of In in zinc-blende InP"], "method": "Every value is calculated by DFT, and not measured, in the plane-wave PAW program VASP 6.6.1. The cell has 216 sites, on a lattice from r²SCAN in our DFT code, with one mean-value k-point, a cutoff of 320 eV and the PAW files In, P_GW and Si_GW. The start is the lowest state of this charge in an earlier search of many sites, shapes and spins, in r²SCAN and HSE06. Its relaxation is in the meta-GGA r²SCAN, as a closed shell. That state's bonds, charges and core levels are used to choose at most three atoms, within 5.5 Å of the defect. On that structure, r²SCAN, the screened hybrid HSE06 and the GGA PBEsol give each one's binding energy as the difference of two total energies (ΔSCF), without and with a whole core hole. Its electron leaves the cell, the valence electrons relax, and the atoms and the other core electrons are held. The hole has no spin, and there is no spin–orbit coupling. Such an energy holds a constant of the PAW file, so only its shift is given, from a reference in the same supercell. Our own code aligns each cell with the perfect one by its far atoms' core levels, and takes out the potential of a charged defect's images, as Kumagai and Oba's point charges (Phys. Rev. B 89, 195205) in the crystal's calculated static permittivity. Bader charges are from critic2, with the smooth valence density summed in the whole density's basins, so they can differ from all-electron ones. The warm-ups start from neutral atoms' density, which in a charged cell draws a harmless warning from VASP's mixer (BRMIX).", "definitions": "A positive shift is to a higher binding energy. It's that between two peaks of one sample, with one Fermi level, in the limit of few defects. A defect that moves the Fermi level also moves all the peaks together, which isn't counted. A charged defect's own potential is counted, with no screening by free carriers or by a nearby defect of the other sign. The initial-state part is from the Kohn–Sham core level in the ground state, and the screening part is the rest, which is negative where the electrons screen the hole better than at the reference. The final state is the one that an SCF with a closed shell reached, and there are no satellites, widths or intensities. Few atoms lie beside a dilute defect, so a shift doesn't show that its peak could be seen. A small v is a vacancy.", "lab_check": "This method missed its lab check, whose mark was a mean miss of 25%. On 36 shifts of a host's atom with one or two known bonds changed, r²SCAN's mean miss was 0.63 eV, or 56% of the measured shifts' mean size (59% in HSE06 and 52% in PBEsol). Of the 34 that were measured at 0.3 eV or more, it gave 33 the right sign and 1 almost no shift, but it gave the smaller shift of Si–H in silicon the wrong sign. All are lines of O, C, Si, Ge or As, so no metal's line was checked, and none was measured at a lone defect in a bulk crystal. They are of the same bond at a surface, at an interface or in a film, where its strain, screening and charge differ. Our shift was too large in 13 of the 14 where our defect was charged (mostly O–H), and too small in 15 of the 22 where it was neutral. On 6 shifts between two forms of a guest, mostly in heavily doped or implanted samples, r²SCAN's mean miss was 2.55 eV (89%), with every sign right. Most of that miss is from two shifts in SiO₂ between forms of opposite charge, which it made about 2.5 times too large.", "known_error": "In our tests in r²SCAN, a cell about twice as large moved 35 shifts at 16 charged defects by a mean 0.02 eV (1.5% of their mean size) and at most 0.08, and 12 shifts at 6 neutral ones by a mean 0.04 eV (6%) and at most 0.15, at a deep defect in silicon. A cutoff of 600 eV with harder PAW files for the light elements moved 20 shifts by a mean 0.01 eV (0.7%). Like atoms' core levels in the perfect cells differ by up to 0.04 eV, and mostly by under 0.01, so a shift of under 0.1 eV means little. Searching 61 defects again, with three times the random moves, found a lower state at 7 of their 183 stable charges (4%).", "notes": ["With one k-point, atoms that should be alike beside a deep defect in silicon can differ in their places and shifts, and the most shifted of them is the one given. This host's narrow gap probably gives it the same error.", "In our tests on a few gas molecules, the frozen core of this PAW file for Si made Si 2p shifts about 10% larger than all-electron ΔSCF's in PySCF with bonds to F or Cl, and about 20% with bonds to O.", "In our tests on a few gas molecules, the frozen core of this PAW file for P made P 2p shifts about 8% larger than all-electron ΔSCF's in PySCF."], "lines": [{"line": "Si 2p", "atom": "Si1", "which": "the defect's own Si", "neighbours_in_r²SCAN": "4 P at 2.23 to 2.31 Å", "Bader_charge_in_r²SCAN_e": 1.82, "against": "the line of Si_In(+1) in the same crystal", "shift_eV": {"r²SCAN": -0.93, "HSE06": -0.95, "PBEsol": -0.87}, "agreement_between_methods": "The three methods agree on the sign. They span 0.08 eV, or 9% of their mean size.", "parts_in_r²SCAN_eV": {"initial_state": -0.94, "screening": 0.01}, "alignment_and_images_included_in_r²SCAN_eV": -0.56, "reference_sites_in_r²SCAN": [{"neighbours": "4 P at 2.30 Å", "Bader_charge_e": 1.84}]}, {"line": "P 2p", "atom": "P5", "which": "the P whose bonds the defect changes most, or one of several such, which is on or near a site of its own, 2.2 Å from the nearest part of the defect", "neighbours_in_r²SCAN": "1 Si at 2.23 Å and 2 In at 2.58 Å", "Bader_charge_in_r²SCAN_e": -0.92, "against": "the line of P in the perfect crystal", "shift_eV": {"r²SCAN": -0.58, "HSE06": -0.62, "PBEsol": -0.55}, "agreement_between_methods": "The three methods agree on the sign. They span 0.07 eV, or 12% of their mean size.", "parts_in_r²SCAN_eV": {"initial_state": -0.66, "screening": 0.08}, "alignment_and_images_included_in_r²SCAN_eV": -0.4, "reference_sites_in_r²SCAN": [{"neighbours": "4 In at 2.56 Å", "Bader_charge_e": -0.82}]}, {"line": "P 2p", "atom": "P4", "which": "of the P at and around the defect, the one with the largest initial-state shift, which is on or near a site of its own, 2.2 Å from the nearest part of the defect", "neighbours_in_r²SCAN": "3 In at 2.52 to 2.53 Å", "Bader_charge_in_r²SCAN_e": -0.67, "against": "the line of P in the perfect crystal", "shift_eV": {"r²SCAN": -1.07, "HSE06": -1.1, "PBEsol": -0.97}, "agreement_between_methods": "The three methods agree on the sign. They span 0.13 eV, or 12% of their mean size.", "parts_in_r²SCAN_eV": {"initial_state": -1.04, "screening": -0.03}, "alignment_and_images_included_in_r²SCAN_eV": -0.39, "reference_sites_in_r²SCAN": [{"neighbours": "4 In at 2.56 Å", "Bader_charge_e": -0.82}]}], "structure_in_r²SCAN": {"shape": "One Si lies on a 4-fold site of In, with 4 P at 2.23 to 2.31 Å. A 4-fold site of In is empty, 4.16 Å from the Si.", "largest_force_eV_per_Å": 0.03, "triplet_above_the_closed_shell_at_this_structure_and_k_point_eV": 1.46, "nearest_and_most_shifted_atoms": {"columns": "atom, x, y and z (Å from the defect's middle), Bader charge (e), and initial-state shift (eV; In 3d, P 2p and Si 2p) from its own site in the perfect crystal, or for one of the defect's own atoms from its reference. The initial-state shifts of In are rough here, with the d shell frozen, which has moved them by up to 0.6 eV, or more than their size", "rows": ["Si1 -1.471 -0.036 1.471 +1.82 -0.94", "P2 0.231 1.270 -2.747 -0.65 -0.98", "P3 2.752 1.281 -0.226 -0.65 -1.00", "P4 2.739 -1.233 -2.749 -0.67 -1.04", "P5 -0.084 -1.095 0.078 -0.92 -0.66", "P6 -2.843 -1.291 2.842 -1.03 +0.05", "P7 -2.782 1.349 0.163 -1.02 -0.06", "P8 -0.162 1.350 2.783 -1.02 -0.05", "In9 1.356 -2.757 1.426 +0.81 -0.38", "In10 -1.430 -2.759 -1.356 +0.81 -0.38", "In11 -1.327 2.819 -1.518 +0.79 -0.45", "In12 1.520 2.825 1.331 +0.79 -0.46", "In13 1.386 2.879 -4.323 +0.79 -0.65", "In14 4.324 -2.804 -1.575 +0.79 -0.65", "In15 4.322 -0.051 -4.324 +0.79 -0.63", "In16 1.571 -2.810 -4.329 +0.79 -0.66", "In17 4.328 2.885 -1.383 +0.79 -0.65"]}, "references": {"Si_In(+1)": "One Si lies on a 4-fold site of In, with 4 P at 2.30 Å."}, "primitive_cell_Å": ["2.9534 -2.9534 0.0000", "-2.9534 0.0000 -2.9533", "2.9534 2.9534 0.0000"], "supercell_matrix": [[-3, -6, -3], [-3, 0, 3], [-3, 0, -3]], "nearest_image_Å": 17.7}, "run_times": ["r²SCAN relaxation in VASP, with core levels and a triplet's single point, 2 runs (215 to 216 atoms): 985 to 1,583 s each on 16 vCPUs (AMD EPYC).", "r²SCAN relaxation of the perfect cell in VASP, with core levels (216 atoms): 286 s on 16 vCPUs (Intel Xeon).", "r²SCAN single point in VASP, and its Bader charges in critic2, 3 runs (215 to 216 atoms): 391 to 446 s each on 16 vCPUs (AMD EPYC).", "r²SCAN single points without a core hole and with each, in VASP, from a semilocal warm-up, 3 runs (215 to 216 atoms): 690 to 1,563 s each on 16 vCPUs (AMD EPYC, Intel Xeon).", "HSE06 single point without a core hole, in VASP, from a semilocal warm-up, 3 runs (215 to 216 atoms): 1,470 to 2,159 s each on 16 vCPUs (AMD EPYC).", "HSE06 single point with a core hole, in VASP, from a semilocal warm-up, 5 runs (215 to 216 atoms): 1,381 to 3,575 s each on 16 vCPUs (AMD EPYC).", "PBEsol single points without a core hole and with each, in VASP, from a semilocal warm-up, 3 runs (215 to 216 atoms): 291 to 849 s each on 16 vCPUs (AMD EPYC, Intel Xeon).", "PBEsol single point without a core hole, in VASP, from a semilocal warm-up (216 atoms): 126 s on 16 vCPUs (Intel Xeon)."]}